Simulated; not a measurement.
{"formula": "BaHf2O5", "space_group": "C2/m", "property": "surface energy and band edges", "of": {"face": "(0 0 1)", "termination": "half a plane of Ba, with O at 0.58 Å beneath it as cut"}, "method": {"name": "r²SCAN on a slab, with HSE06 for the band edges that are marked so", "program": "dft", "known_error": "In our tests on ten faces, ionisation energies were on average 0.4 eV off in HSE06 and 0.8 in r²SCAN, and up to 1.1 and 1.7 too low (MgO), and seven faces' affinities 0.3 and 0.4 eV off on average, and up to 0.9 and 1.2; the surface energy is untested."}, "notes": ["The cut leaves half of one plane on each side, and a face that ends in a whole plane can have very different values.", "The cut breaks 16.1 Ba–O (2.81 to 3.27 Å) and 10.7 Hf–O (2.26 to 2.35 Å) bonds per nm², for the two new faces together.", "The slab is bare and stoichiometric. A learned potential (PET-OMat) chose its cut and starting positions, from which r²SCAN relaxed it, with its middle held. A reconstruction may have been missed.", "The values leave out spin–orbit coupling.", "The remaining notes are on the crystal's structure and ground state.", "The gap in r²SCAN is typically 20 to 30% too narrow, by our tests."], "structure": {"cell": {"a": 18.239, "b": 4.098, "c": 9.808, "beta": 102.3}, "sites": [["Ba", "2a", 0, 0, 0], ["Ba", "4i", 0.1484, 0, 0.4995], ["Hf", "4i", 0.2919, 0, 0.1292], ["Hf", "4i", 0.3421, 0, 0.8177], ["Hf", "4i", 0.462, 0, 0.2918], ["O", "2d", 0, 0.5, 0.5], ["O", "4i", 0.0379, 0, 0.7226], ["O", "4i", 0.1765, 0, 0.1612], ["O", "4i", 0.2371, 0, 0.8993], ["O", "4i", 0.297, 0, 0.6213], ["O", "4i", 0.3501, 0, 0.3193], ["O", "4i", 0.3872, 0, 0.0605], ["O", "4i", 0.4489, 0, 0.8077]], "relaxed_in": "r²SCAN", "starting_structure": "a guess, made by putting other elements into another crystal's structure, and relaxing or resizing it with learned potentials", "slab": {"atoms": 144, "thickness_A": 28.7, "surface_cell": {"a": 8.2, "b": 9.35, "gamma": 102.7}}}, "values": {"surface_energy_J_per_m2": 0.89, "ionisation_energy_eV": 4.24, "electron_affinity_eV": 0.15, "ionisation_energy_hse06_eV": 4.85, "electron_affinity_hse06_eV": -0.26, "tensile_surface_stress_averaged_over_directions_N_per_m": 2.1, "outer_atoms_move_out_from_slab_middle_A": {"Ba": -0.27}}, "ground_state": {"method": "r²SCAN", "program": "dft", "energy_above_hull_meV_per_atom": 93, "magnetic_order": "none"}, "run_times": {"this_property": ["The learned potential PET-OMat, first guess at the structure, which DFT may not use (24 atoms): 12 s on 4 vCPUs (AMD EPYC).", "The learned potential PET-OMat, screening and relaxations of candidate slabs, 5 runs: from 11 s (at most 128 atoms) to 7.6 min (at most 128 atoms, 13 faces) on 16 vCPUs (AMD EPYC), summing to 16 min.", "r²SCAN relaxation in a fixed cell, 6 runs (cell with vacuum): from 70 s (48 atoms, 8 k-points, 8 steps) to 3.4 min (96 atoms, 4 k-points, 6 steps) on 16 vCPUs, summing to 15 min.", "r²SCAN single point, 11 runs: from 13 s (48 atoms, 3×3×3 k-mesh) to 4.5 min (216 atoms, 6 k-points, cell with vacuum) on 16 vCPUs, summing to 19 min.", "r²SCAN single point, 2 runs: 41 s (24 atoms, 45 k-points) and 79 s (48 atoms, 6 k-points, cell with vacuum) on 4 vCPUs (Intel Xeon).", "r²SCAN single point with band energies, 3 runs (cell with vacuum): from 1.7 min (72 atoms, 15 k-points, bands at 21 k-points) to 12 min (216 atoms, 6 k-points, bands at 10 k-points) on 16 vCPUs, summing to 20 min.", "r²SCAN single point with band energies, 2 runs (24 atoms, 25 k-points, bands at 1 k-point): 20 s each on 4 vCPUs (Intel Xeon).", "HSE06 single point with band energies (24 atoms, 25 k-points, bands at 2 k-points): 51 s on 16 vCPUs (Intel Xeon).", "HSE06 single point, 3 runs (cell with vacuum): from 2.1 min (48 atoms, 6 k-points) to 11 min (144 atoms, 2 k-points) on 16 vCPUs, summing to 19 min.", "Together these used 24 vCPU-hours.", "These runs were for 3 cuts of its faces together."]}}